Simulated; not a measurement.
{"formula": "Ba3BiP", "space_group": "P2_1/c", "property": "Bader charges", "method": {"name": "r²SCAN+rVV10, with Bader's analysis of the density", "program": "our DFT code", "known_error": "In our tests on over 100 crystals, our DFT code's and VASP's mean charges of an element differed by 0.01 e in the median, and by about 0.3 e at most, in perchlorates, where our DFT code's match a calculation with all the electrons."}, "notes": ["A Bader charge is not an oxidation state: in a salt it's usually smaller, and in an alloy it also counts how the atoms share the space.", "Our own script averages the atoms' charges, and gives any maximum of the density on a bond between two like atoms of a non-metal or metalloid to those atoms.", "The values leave out spin–orbit coupling.", "The remaining notes are on the crystal's structure and ground state.", "With spin–orbit coupling a gap in r²SCAN+rVV10 is usually too narrow, so it needn't be nearer the real one than the gap without."], "caution": "The crystal's structure or ground state is in some doubt; see the notes after the results.", "structure": {"cell": {"a": 9.707, "b": 8.993, "c": 9.406, "beta": 100.88}, "sites": [["Ba", "4e", 0.0425, 0.0044, 0.2165], ["Ba", "4e", 0.2552, 0.6091, 0.0757], ["Ba", "4e", 0.3703, 0.2083, 0.9771], ["Bi", "4e", 0.4038, 0.5655, 0.7613], ["P", "4e", 0.0654, 0.2148, 0.5156]], "relaxed_in": "r²SCAN+rVV10", "starting_structure": "a calculated one from the Alexandria database"}, "values": {"mean_charges_e": {"Ba": 1.24, "Bi": -1.81, "P": -1.91}, "mean_basin_volumes_Å3": {"Ba": 32.3, "Bi": 60.7, "P": 43.9}}, "ground_state": {"method": "r²SCAN+rVV10", "program": "our DFT code", "energy_above_hull_meV_per_atom": 35, "magnetic_order": "none"}, "notes_on_the_results": {"notes": ["The remaining notes are on the crystal's structure and ground state.", "The crystal lies 35 meV per atom above another structure of this formula, one built by analogy with a form of Ca₃BiP, in space group Pnma.", "Spin–orbit coupling narrows the gap in r²SCAN+rVV10 little, if at all. In our tests on such compounds of Pb, Bi or Po, that gap was typically 20 to 30% narrower than HSE06's, which may itself be too wide."]}, "run_times": {"this_property": ["Our DFT code, r²SCAN+rVV10 single point with Bader charges (20 atoms, 54 k-points): 29 s on 16 vCPUs (AMD EPYC)."]}}